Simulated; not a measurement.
{"formula": "PdNb2O6", "space_group": "C2/c", "property": "relaxed structure and formation energy", "method": {"name": "r²SCAN", "program": "dft", "known_error": "On oxides and halides in our tests, it missed measured formation enthalpies by 0.07 eV per atom and volumes by 1% on average. Its competing phases and elements may have used any of our builds. Put on one zero, their energies agreed within 0.13 meV per atom in nine of ten, but about one magnetic run in fifty ended in another state."}, "notes": ["A learned potential took the relaxation's first steps, and DFT finished it. No distortion of lower symmetry was looked for, except any that an order of spins or orbitals brings, so the crystal may be unstable against one.", "The hull is built from a list of measured and predicted phases of these elements, in the same method. Most of those were relaxed by a learned potential and then loosely by DFT, which in a few left the potential's cell as it was.", "In our tests the cohesive energies of 22 transition metals missed by 0.4 eV per atom on average, and a compound carries its elements' errors in proportion.", "A label such as O1 counts that element's sites, in the structure's order.", "The formation energy is relative to fcc Pd (ferromagnetic in r²SCAN, unlike the real metal; the moments lower that metal by about 10 meV per Pd atom), bcc Nb and O₂ molecules.", "Our list of phases has no other structure of this formula, so none was compared.", "In our tests on compounds of Rh, Ir, Pd, Pt or Au with oxygen or a halogen, the gap in r²SCAN was typically 30 to 50% narrower than HSE06's, which may itself be too wide."], "structure": {"cell": {"a": 17.604, "b": 4.683, "c": 5.786, "beta": 99.63}, "sites": [["Pd", "4e", 0, -0.0001, 0.25], ["Nb", "8f", 0.1712, 0.2503, 0.1371], ["O", "8f", 0.0797, 0.0278, 0.0387], ["O", "8f", 0.1405, 0.487, 0.3521], ["O", "8f", 0.2243, 0.0362, 0.8543]], "relaxed_in": "r²SCAN", "before_relaxation": {"source": "a calculated one from the Open Quantum Materials Database", "space_group": "C2/c", "cell": {"a": 17.513, "b": 4.704, "c": 5.808, "beta": 98.49}, "sites": [["Pd", "4e", 0, 0.0035, 0.25], ["Nb", "8f", 0.1707, 0.2506, 0.1414], ["O", "8f", 0.0799, 0.0202, 0.0352], ["O", "8f", 0.1379, 0.4885, 0.3578], ["O", "8f", 0.2249, 0.0369, 0.8579]]}}, "values": {"formation_energy_eV_per_atom": -2.31, "energy_above_hull_meV_per_atom": 67, "cohesive_energy_eV_per_atom": 6.09, "band_gap_eV": 1.25, "gap_is_direct": false, "least_direct_gap_eV": 1.44, "density_g_per_cm3": 5.48, "volume_Å3_per_atom": 13.06, "magnetic_order": "none", "dimensions_of_bonding": 3, "is_polar": false, "nearest_neighbours_Å": {"Nb–O": 1.81, "Pd–O": 2.0}, "neighbours": {"Pd": "4 O (2 at 2.00 and 2 at 2.01 Å) [PdO₄ square]", "Nb": "6 O at 1.81 to 2.25 Å [NbO₆ octahedron, uneven bonds, angles 76 to 102°]", "O1": "1 Nb at 1.92 Å and 2 Pd at 2.00 and 2.01 Å", "O2": "2 Nb at 1.81 and 2.06 Å (148° apart)", "O3": "3 Nb (1 at 1.96, 1 at 2.09 and 1 at 2.25 Å)"}, "shortest_distances_of_other_pairs_Å": {"Pd–Pd": 2.89, "Pd–Nb": 3.4, "Nb–Nb": 3.42}, "lowest_mixture_of_other_formulas": [{"formula": "Nb2O5", "space_group": "C2/c", "share_of_atoms": 0.778, "formation_energy_eV_per_atom": -2.889, "structure_is_from": "the Materials Project"}, {"formula": "PdO", "space_group": "P4_2/mmc", "share_of_atoms": 0.222, "formation_energy_eV_per_atom": -0.586, "structure_is_from": "the Materials Project"}], "energy_above_that_mixture_meV_per_atom": 67}, "notes_on_the_results": {"notes": ["Through its 4 O, Pd shares edges with 2 Pd, and corners with 4 Nb. Through its 6 O, Nb shares an edge with 1 Nb, and corners with 2 Pd and 6 Nb (Nb–O–Nb 124 to 148°).", "No moments survive from a start with parallel spins.", "The band gap is indirect, from a point near k = (0.63, 0.42, −0.16) to a point near k = (1, 0, −0.47). The least direct gap lies at a point near k = (0.76, 0.13, −0.33). Here k is in the reciprocal axes of the conventional cell."]}, "run_times": {"relaxation_and_ground_state": ["The learned potential PET-MAD, first guess at the structure, which DFT may not use (18 atoms): 15 s on 4 vCPUs (AMD EPYC).", "r²SCAN single point (18 atoms, 36 k-points, spin-polarised): 15 s on 4 vCPUs (AMD EPYC).", "r²SCAN single point (18 atoms, 196 k-points): 9 s on 16 vCPUs (AMD EPYC).", "r²SCAN relaxation (18 atoms, 36 k-points, 7 steps): 9 s on 16 vCPUs (AMD EPYC).", "r²SCAN single point with band energies, 3 runs (18 atoms, 36 k-points): from 8 s (bands at 45 k-points) to 9 s (bands at 90 k-points) on 16 vCPUs (AMD EPYC), summing to 25 s.", "Together these used 13 vCPU-minutes."]}}